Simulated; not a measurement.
{"film": "amorphous Ga–Zn oxide (Ga:Zn = 2:1)", "defect": "one added H", "method": "Plane-wave PAW DFT in VASP 6.6.1, with the potentials In_d, Ga_d_GW, Zn, O and H, at 450 eV, in a periodic amorphous cell of about 72 metal atoms, made self-consistent at the one k-point (¼, ¼, ¼). Each run begins with a rough one in PBEsol, which in a charged cell gives a BRMIX warning, as it starts from neutral atoms. Every run is a single point at a structure that r²SCAN relaxed in our DFT code, in a cell that a learned potential had quenched. A defect's structure is a minimum from a search about one site. It needn't be the lowest there, nor its charge the stable one. The cell has one defect for about 100 O, and a uniform background cancels any charge. Its O are matched to the perfect film's by the least movement, which also names any vacant site, and a distance from the defect is from the nearest of that site and its H. r²SCAN and LAK are meta-GGAs, and HSE06 is a screened hybrid. A shift is a core electron's binding energy, as XPS sees it, less its element's mean in the perfect cell. An initial-state shift has no hole, and is that of the depth of r²SCAN's 1s level, for the metals too. A shift with the hole comes from the cost in total energy of taking an electron from one atom's O 1s, In 3d, Ga 2p or Zn 2p shell and out of the cell, while the valence electrons relax, without spin, and the atoms and the other core electrons are held. That cost less the 1s level's depth is set against its mean over eight O, or two atoms of that metal, drawn at random from the perfect cell, and the difference is added to the initial-state shift. A defect's cell is aligned with the perfect one on the levels of the half of the atoms that lie furthest from the defect. The atoms described are any hydroxyl's O, the nearest metal to any H on metal and, where electrons are trapped, the nearby metal or pair of metals whose spheres gain most s electrons in r²SCAN. Beside an H, those must also match the metals that hold the electrons in our DFT code. If that leaves no O or no metal, the most changed one is added, which is that within 4 Å whose 1s level the defect moves most, up or down. In, Ga and Zn count as bonded to O within 2.65, 2.35 and 2.5 Å, and to H within 2.45, 2.2 and 2.25, and H to O within 1.3.", "film's_making": "The film is modelled by 8 cubic, periodic and stoichiometric cells of 168 atoms, with no surface and no hydrogen of their own. A learned potential cooled each from a melt, at 10 K/ps from 1,900 to 700 K, at no pressure. r²SCAN relaxed the cells to zero pressure, though a cube keeps a shear stress of about 1 GPa, and aged them: it put a vacancy (neutral, and +2) or a proton at each O, or a hydride beside each metal atom, relaxed, undid that and relaxed again, and kept any form that was over 0.04 eV lower with no O–O or metal–metal bond. A wider search can still find lower ones. A sputtered or ALD film isn't made so, and its structure may differ.", "known_errors": "An initial-state shift can have the wrong sign beside a defect: in our first 450 or so defects, r²SCAN's hole added 0.4 to 1.0 eV at a hydroxyl, and took 0.3 to 1.0 eV from a metal with trapped electrons, 0.2 ± 0.1 from a hydride's metal and 0.1 ± 0.2 from an O beside a vacancy. Beside a charged defect that was alone, with no free carriers, the shifts would be roughly 0.2 eV higher for each positive charge and lower for each negative one, which can be 100% of them, and that isn't added. The few drawn atoms leave the zero of the shifts with a hole unsure by about 0.04 eV, or 8% of a shift of 0.5 eV. In five defects' cells, a cutoff of 600 eV or four k-points moved r²SCAN's shifts by at most 0.01 eV, or 2% of their mean size. Between gases, such shifts were within about 5% of those of PySCF with all electrons, though each metal had only two or three gases. No larger cell was tried, and no second code has repeated a film.", "lab_check": "Against hydroxyls' measured O 1s shifts in eight crystalline hydroxides and oxyhydroxides, r²SCAN's were 14% (0.16 eV) off on average, mostly too small, which passes our bar of 25%. LAK's and HSE06's were 12% off. In amorphous InGaZnO₄, ZnGa₂O₄ and ZnAl₂O₄, seven separations of O 1s from a metal's line, less the same in that metal's own oxide, were 92% (0.23 eV) off in r²SCAN, which misses that bar, though the sources themselves scatter by 0.1 to 0.3 eV. The shifts of metal–metal bonds in GaSe and InSe had the right sign and were 33% too small, but are too few for a test. No shift at a vacancy or a hydride was checked.", "series": "XPS shifts: added H atoms in amorphous Ga–Zn oxide (Ga:Zn = 2:1)", "cell": {"name": "cell 4, site 160", "atoms_with_no_defect": "Ga48 Zn24 O96", "side_Å": 12.8, "film's_density_g/cm³": 5.08}, "charge": "−1", "hydrogen_is": "H on metal", "atoms_within_4_Å_of_the_defect_or_described_below,_by_their_numbers_in_this_cell,_xyz_in_Å": "H 168: 0.00 0.00 0.00; Zn 71: -1.07 0.83 0.95; Ga 15: 1.22 0.94 -0.68; O 127: 2.15 0.55 1.02; O 142: -0.03 0.90 -2.36; O 113: -2.39 1.18 -0.40; O 97: 0.93 -2.52 0.74; Ga 0: 1.98 -1.27 1.60; O 105: -2.04 -0.44 2.08; Ga 23: -1.90 0.88 -2.15; O 160: 0.19 -2.01 -2.25; O 125: -0.19 2.17 2.15; O 116: 1.10 2.77 -0.70; O 115: 2.83 0.35 -1.42; Ga 38: 1.18 -2.97 -1.06; O 101: -1.75 -2.89 -0.32; O 123: 1.14 -0.51 3.16; Zn 58: 1.59 1.45 2.68; Ga 5: 0.44 -0.62 -3.40; Ga 41: -2.55 -2.18 1.14; Zn 60: -0.70 -1.07 3.42; Zn 52: -1.81 -2.42 -2.19; Zn 49: 0.37 3.72 0.86; O 122: -2.58 -0.71 -2.79", "about_this_form": ["This form came from a search for H on metal, which usually isn't the lowest at this charge: in r²SCAN a hydroxyl beside a metal–metal bond is often lower."], "atoms": [{"line": "O 1s of atom 127", "is": "the most changed O within 4 Å", "neighbours_(and_how_many_O_each_metal_has)": "Ga at 1.93 Å (5 O), Zn at 1.97 Å (4 O), Ga at 1.98 Å (4 O), Zn at 2.08 Å (4 O)", "from_the_defect_Å": 2.44, "in_the_perfect_film": "Ga at 1.80 Å (4 O), Ga at 1.86 Å (4 O), Zn at 1.93 Å (4 O)", "moved_from_there_Å": 1.49, "initial-state_shift_in_r²SCAN_eV": -0.08, "of_which_the_change_from_the_perfect_film_eV": -0.37, "shift_with_the_hole_eV": {"r²SCAN": -0.15, "LAK": -0.19, "HSE06": -0.15}}, {"line": "Zn 2p of atom 71", "is": "the nearest metal to an H on metal", "neighbours": "O at 1.93, 1.96 and 2.00 Å; H at 1.65 Å; nearest metal Ga at 2.81 Å", "from_the_defect_Å": 1.65, "in_the_perfect_film": "O at 1.93, 1.93, 1.97 and 2.03 Å; nearest metal Ga at 3.03 Å", "moved_from_there_Å": 0.21, "initial-state_shift_in_r²SCAN_eV": 1.05, "of_which_the_change_from_the_perfect_film_eV": 0.6, "shift_with_the_hole_eV": {"r²SCAN": 0.75, "LAK": 0.74, "HSE06": 0.77}}], "other_atoms_within_4_Å": {"columns": "the atom (and its neighbours), its distance from the defect in Å, its initial-state shift in r²SCAN, and the change in that from the perfect film, in eV", "rows": ["Ga 15 (4 O and 1 H, was 4 O) 1.69 0.38 0.23", "O 142 (Ga3) 2.52 0.37 -0.27", "O 113 (Ga2Zn) 2.70 0.18 -0.11", "O 97 (Ga3) 2.78 0.26 0.19", "Ga 0 (5 O, was 4 O) 2.85 0.55 0.24", "O 105 (Ga2Zn2) 2.94 0.65 0.00", "Ga 23 (4 O) 3.01 0.30 -0.07", "O 160 (Ga2Zn) 3.02 -0.37 -0.19", "O 125 (GaZn3) 3.06 1.08 0.07", "O 116 (Ga2Zn) 3.06 0.06 -0.09", "O 115 (Ga2Zn) 3.18 0.12 -0.15", "Ga 38 (4 O) 3.37 -0.16 -0.07", "O 101 (GaZn2) 3.39 -0.87 -0.12", "O 123 (GaZn3) 3.40 0.49 -0.24", "Zn 58 (4 O) 3.44 0.44 -0.27", "Ga 5 (4 O) 3.48 -0.30 -0.23", "Ga 41 (5 O) 3.54 -0.23 -0.06", "Zn 60 (4 O) 3.65 0.28 -0.11", "Zn 52 (4 O) 3.73 -0.68 -0.05", "Zn 49 (4 O) 3.83 0.14 0.06", "O 122 (Ga2Zn) 3.86 0.02 -0.09"]}, "initial-state_shifts_in_r²SCAN_of_the_cell's_96_O": {"mean_change_from_the_perfect_film_of_the_12_within_4_Å_eV": -0.12, "greatest_eV": {"here": 1.08, "at_the_same_sites_in_the_perfect_film": 1.01}, "number_over_+0.8_eV": {"here": 1, "at_the_same_sites_in_the_perfect_film": 1}}, "rough_addition_to_the_shifts_beside_the_defect_if_it_were_alone,_with_no_background_or_free_carriers,_as_a_point_charge_in_the_film's_calculated_static_permittivity_eV": -0.25, "mean_seconds_for_one_hole_on_16_vCPUs,_with_the_last_two_starting_from_r²SCAN's_orbitals": {"the start in PBEsol": 244, "r²SCAN": 284, "LAK": 312, "HSE06": 2506}, "run_times": ["r²SCAN ground state, with core levels and field gradients, in VASP, 2 runs (168 to 169 atoms): 713 to 762 s each on 16 vCPUs (AMD EPYC).", "single points with a core hole in r²SCAN, then LAK, then HSE06, in VASP, 2 runs (169 atoms): 3,081 to 3,614 s each on 16 vCPUs (AMD EPYC).", "LAK ground state, with core levels and field gradients, in VASP (169 atoms): 564 s on 16 vCPUs (Intel Xeon).", "HSE06 ground state, with core levels and field gradients, in VASP (169 atoms): 3,265 s on 16 vCPUs (Intel Xeon)."]}